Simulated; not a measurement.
{"material": "amorphous Al₇₅La₁₈Hf₇ oxide", "nominal_atomic_percent": {"Al": 29.59, "Hf": 2.76, "La": 7.1, "O": 60.55}, "how_its_cells_were_made": "The learned potential PET-MAD-S 1.6 cooled 6 melts of about 98 atoms (starting temperature 3100 to 3600 K) at 69 to 79 K/ps, with its pressure corrected to DFT's, to 45% of their starting temperature, and then to 300 K in a few ps. VASP, in r²SCAN+rVV10 without spin, then relaxed each glass's atoms and volume at 0 K. Springs kept the hot anions from pairing. So fast a quench leaves more disorder than a real glass has, and the composition may really crystallise or unmix.", "cell": "Number 1 of 6. One cell's values scatter about the glass's.", "atoms_in_the_cell": {"Al": 29, "Hf": 3, "La": 7, "O": 60}, "structure": {"method": "A learned potential's quench, last relaxed in r²SCAN+rVV10 by our DFT code.", "cubic_cell_side_angstrom": 10.679, "positions_angstrom": {"Al": [[2.14, 8.84, 2.5], [7.61, 8.49, 3.04], [3.14, 6.85, 0.02], [10.38, 6.84, 3.34], [1.19, 3.55, 8.66], [9.88, 10.56, 7.62], [2.66, 9.43, 5.82], [8.27, 1.03, 2.09], [10.23, 8.73, 5.58], [10.62, 0.45, 4.57], [4.8, 0.41, 6.26], [8.33, 7.74, 9.37], [10.53, 2.79, 6.24], [0.53, 8.98, 9.97], [7.49, 4.96, 4.23], [6.18, 8.56, 0.23], [3.01, 1.72, 10.1], [7.01, 0.19, 8.81], [1.96, 1.19, 2.11], [1.84, 4.75, 2.04], [10.14, 9.65, 2.32], [4.03, 7.73, 8.25], [2.62, 1.94, 5.01], [5.54, 8.0, 5.54], [0.01, 0.91, 10.42], [6.7, 5.98, 7.2], [5.67, 1.2, 0.56], [0.14, 5.95, 10.34], [3.57, 9.67, 10.62]], "Hf": [[7.79, 5.57, 1.31], [4.62, 6.51, 2.67], [10.24, 3.36, 3.27]], "La": [[9.85, 5.68, 6.86], [5.03, 3.09, 3.29], [3.5, 5.2, 6.42], [7.58, 1.83, 5.94], [4.86, 10.16, 3.25], [4.89, 4.3, 9.79], [8.58, 3.08, 9.59]], "O": [[1.61, 1.34, 0.38], [3.61, 3.35, 5.27], [0.47, 5.33, 2.98], [1.7, 5.74, 0.52], [9.44, 8.91, 7.12], [2.87, 10.19, 1.58], [0.67, 0.2, 2.91], [7.26, 9.23, 9.48], [0.33, 10.4, 8.94], [5.61, 4.66, 7.54], [2.82, 3.18, 9.16], [0.5, 8.16, 2.46], [5.55, 1.1, 4.81], [9.51, 5.11, 0.42], [3.39, 4.92, 2.84], [6.71, 3.53, 4.8], [2.81, 8.16, 7.08], [9.58, 9.59, 4.18], [3.58, 0.25, 9.44], [8.3, 9.89, 2.09], [3.05, 0.65, 6.13], [10.54, 9.93, 0.6], [10.12, 7.57, 9.79], [6.33, 5.41, 2.9], [0.86, 2.09, 4.76], [6.55, 1.44, 2.08], [8.69, 7.09, 2.82], [4.62, 6.71, 4.73], [3.46, 6.18, 8.92], [9.92, 1.04, 6.21], [0.91, 9.86, 5.69], [5.33, 10.15, 0.68], [6.91, 4.19, 0.27], [9.12, 1.59, 3.59], [3.19, 1.44, 3.37], [8.02, 6.37, 8.29], [2.17, 8.42, 10.2], [4.62, 8.27, 9.91], [0.09, 2.35, 9.29], [4.59, 9.44, 5.77], [6.05, 0.56, 7.4], [4.6, 5.93, 0.66], [1.23, 3.66, 6.91], [6.73, 8.73, 4.5], [6.61, 1.54, 9.86], [9.3, 1.61, 0.76], [4.27, 2.26, 0.64], [8.55, 0.77, 8.33], [9.07, 3.41, 7.29], [0.41, 5.12, 8.86], [10.55, 7.09, 5.08], [8.57, 4.39, 2.89], [5.54, 7.36, 7.23], [6.06, 8.13, 2.07], [9.88, 4.01, 5.08], [1.31, 3.05, 2.21], [7.42, 7.21, 0.13], [2.85, 9.05, 4.06], [3.2, 7.64, 1.76], [7.59, 5.97, 5.66]]}}, "density": {"method": "The volume that VASP's r²SCAN+rVV10 gave after the learned potential's quench.", "known_error": "It was 4% from the measured density (root mean square) in 45 oxide glasses and dense films.", "g_per_cm3": 4.43}, "thermal_conductivity": {"method": "Calculated by the harmonic theory of Allen and Feldman, in r²SCAN+rVV10 without spin, by our plane-wave PAW DFT code. That relaxed the cell's atoms again at its volume, to 0.003 eV/Å, and found its force constants by perturbation theory, at 500 eV and Γ. They were interpolated to 4×4×4 wavevectors, with the long-ranged forces of the Born charges. A mode's diffusivity sums its couplings to the others by the heat flux, and we gave that sum's delta function a Gaussian's standard deviation of 1.4 meV, which is four spacings of the lower half of the modes. The modes have Bose–Einstein statistics, and the structure is frozen at every temperature. Anharmonicity, the long free paths of sound waves, any electrons' heat and a film's interfaces are left out.", "known_error": "It usually reads low, and it failed its check on films. For about 55 bulk oxide glasses at room temperature, it gave a median 0.8 of the measured value, and 0.65 to 1.1 for eight in ten. About a quarter of those were measured as diffusivities, which we multiplied by our own heat capacities. For 19 oxide and nitride films the median was 0.8 too, but that range was 0.5 to 1.6, and it predicted the changes between one laboratory's films no better than assuming none. In–Zn and In–Ga–Zn oxides read 0.45 to 0.75, and no oxide of Hf or Zr could be checked. Other temperatures are nearly unchecked, and the cold values can be much lower still, as Si₃N₄'s was at 100 K.", "at_300_k_w_per_m_k": 0.973, "along_x_y_and_z_at_300_k_w_per_m_k": [1.03, 0.878, 1.01], "by_temperature_w_per_m_k": {"100 K": 0.391, "150 K": 0.599, "200 K": 0.761, "250 K": 0.883, "300 K": 0.973, "400 K": 1.09, "500 K": 1.16, "600 K": 1.2}}, "dielectric_response": {"method": "Perturbation theory in r²SCAN+rVV10 by our DFT code, on a shifted 2×2×2 mesh, with the ions' part from the harmonic modes at Γ. One soft mode can dominate that part in a cell.", "known_error": "These weren't themselves checked against measurements. In 356 oxide cells both constants were a median 2% above those of a method in VASP, whose static constant erred by about 25% against measured oxides. That one was 1.6 to 1.8 times too high for five of nine films with much La or Zr, and only 0.4 to 0.6 of the four highest measured constants, those of Nb₂O₅, SrTa₂O₆, LaLuO₃ and a bismuth borate.", "electronic_dielectric_constant": 3.19, "static_dielectric_constant": 11.3, "mean_born_charges_e": {"Al": 2.76, "Hf": 4.67, "La": 3.93, "O": -2.03}}, "run_times": ["r²SCAN+rVV10 relaxation, perturbation theory with a field and Allen–Feldman sums in our DFT code (99 atoms): 388 s on 16 vCPUs (AMD EPYC)."]}